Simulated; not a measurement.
{"material": "Pbcn W₂C(010) on Im-3m Nb(110)", "family": "joints between two conductors", "design": {"substrate": "Nb", "film": "W2C", "fit": 1}, "method": "One abrupt interface between two stoichiometric slabs in vacuum, at 0 K, with the film strained to the substrate. Indices are on the axes of each space group's standard setting. Each crystal was relaxed beforehand in r²SCAN+rVV10 in VASP. The learned potential PET-MAD ranked its faces and endings, and with D3 chose the arrangement, and but for magnetic metals and some other magnets set the film's thinning and inner displacements and each slab's far face, which DFT holds as they are. r²SCAN+rVV10 in our DFT code (PAW, 480 eV, dipole correction) relaxed up to 6 Å on each side of the interface, and the same atoms of each slab alone, for up to three pairs of endings. The values are those of the pair with the highest work of separation less the cost of its two cuts, which is the potential's less what the bare slabs gain in DFT.", "check_against_measurements": {"summary": "The works were compared with published values for 30 pairs. The 6 pairs of solid elements, whose values rest on estimated surface energies, were 0.27 J/m² off (root mean square), but the 24 of a metal on a carbide, nitride or boride, mostly measured as liquid drops and then raised by 28% (the median by which the solid metals' calculated surface energies exceed their liquids' measured surface tensions), were 1.3 J/m² too high on average, and their differences hardly beat predicting none (1.15 against 1.26 J/m²). The work functions of 41 faces, nearly all of elements, were 0.31 eV off, and 0.11 eV too low on average. Works between other compounds, and the distance, are unchecked. About a fifth of the library was added after this comparison: most of its magnets, ordered alloys and semimetals, every crystal of over 24 atoms, and those with Pr, Nd or a noble gas.", "properties": {"work of separation": {"bar": "missed, with an error in a change of 1.18 J/m², against a bar of 0.45 and 1.44 for predicting no change", "least_change_taken_as_resolved": "1.45 J/m²"}, "contact potential": {"bar": "missed, with an error in a change of 0.41 eV, against a bar of 0.30 and 0.82 for predicting no change", "least_change_taken_as_resolved": "0.45 eV"}}}, "warnings": ["Nothing tests whether the two crystals would react, or whether this interface could be grown. Other faces, endings or oxygen contents can give very different values."], "substrate": {"formula": "Nb", "space_group": "Im-3m", "lattice_lengths_A": [3.294, 3.294, 3.294], "face": "(110)", "cells_in_the_ending": 1, "outer_planes_before_relaxing": "Nb, Nb at 2.3 Å", "bare_work_function_eV": 4.7}, "film": {"formula": "W2C", "space_group": "Pbcn", "lattice_lengths_A": [4.705, 6.063, 5.194], "face": "(010)", "cells_in_the_ending": 1, "outer_planes_before_relaxing": "W₂C, W₂C at 1.6 Å", "note": "The lattice lengths are the unstrained crystal's, and the bare levels the strained film's.", "bare_work_function_eV": 4.78}, "fit": "2 cells of W₂C(010) on 6 of Nb(110), with [100] along [1-10], in 46.0 Å² and 78 atoms; the film is strained by −1.0% and −4.9% in the plane and +2.7% along its normal", "values": {"work_of_separation_J_per_m2": 5.43, "shortest_distance_across_A": 2.21, "contact_potential_eV": 0.08}, "standard_errors": {"work_of_separation_J_per_m2": 0.05, "contact_potential_eV": 0.11}, "definitions": {"work_of_separation_J_per_m2": "The energy to part the interface into two relaxed slabs, with the film still strained.", "shortest_distance_across_A": "The shortest distance between an atom of the substrate and one of the film.", "contact_potential_eV": "The film's work function less the substrate's, on the bare faces that join.", "standard_errors": "Rough allowances for tied endings, a field in a slab, charge in r²SCAN's bands or a semimetal's gap on the k-mesh. They aren't statistical, and leave out the method's own error."}, "search": ["the learned potential PET-MAD, with D3's dispersion, relaxed 32 placings of 2 pairs of endings, and has a work of separation of 5.64 J/m² for this one", "W₂C ends, before relaxing and in one cell of its face, in W₂C, W₂C at 1.6 Å"], "other_endings": ["in the same DFT with W₂C ending in W₂C, W₂C at 1.5 Å, which ranks 0.15 J/m² behind: contact potential −0.15 eV and work of separation 5.33 J/m² (its joined cell's furthest atom, of C, moved 0.42 Å)", "another pair of endings ties with the first, in this ranking or in the potential's alone, so its values could have come first"], "bonding": "shortest distance across 2.21 Å (C–Nb, the film's atom first); contacts within 1.17 times their covalent radii and 0.7 Å of both atoms' shortest: C–Nb 8.7 per nm² at 2.21–2.42 Å, W–Nb 10.9 per nm² at 2.56–3.25 Å", "structure": {"cell_A": [[-3.804, 2.69, 0.0], [-5.706, -8.069, 0.0], [0.0, 0.0, 35.84]], "symbols": "Nb Nb Nb Nb Nb Nb Nb Nb Nb Nb Nb Nb Nb Nb Nb Nb Nb Nb Nb Nb Nb Nb Nb Nb Nb Nb Nb Nb Nb Nb C W W W W C C W W W W C C W W W W C C W W W W C C W W W W C C W W W W C C W W W W C C W W W W C", "substrate_atoms": 30, "positions_from_the_learned_potential_A": [[-6.66, -5.38, 6.72], [-5.71, -4.04, 8.95], [-6.66, -5.38, 11.29], [-5.64, -3.94, 13.62], [-6.68, -5.46, 15.72], [-7.61, -2.69, 6.72], [-2.86, -4.04, 8.95], [-3.8, -5.38, 11.29], [-6.62, -1.3, 13.77], [-7.67, -2.86, 15.89], [-4.76, -2.69, 6.72], [-3.81, -1.35, 8.95], [-4.75, -2.69, 11.29], [-3.83, -1.4, 13.76], [-4.78, -2.75, 16.35], [-5.71, -0.0, 6.72], [-0.95, -1.35, 8.95], [-1.9, -2.69, 11.29], [-4.82, 1.25, 13.61], [-5.64, 0.07, 16.34], [-2.86, -0.0, 6.72], [-1.9, 1.34, 8.95], [-2.85, -0.0, 11.29], [-1.93, 1.3, 13.52], [-2.77, 0.17, 15.86], [-3.81, 2.69, 6.72], [-4.76, -6.73, 8.95], [0.0, 0.0, 11.29], [-4.72, -6.67, 13.53], [-5.68, -7.99, 15.69], [-4.72, -4.7, 29.12], [-4.83, -6.63, 28.8], [-7.47, -6.8, 28.8], [-3.33, -4.68, 27.39], [-6.11, -4.71, 27.39], [-8.05, -5.37, 27.38], [-6.62, -3.35, 25.86], [-7.54, -6.72, 25.83], [-4.75, -6.71, 25.83], [-6.17, -4.67, 24.29], [-7.08, -2.04, 24.29], [-6.15, -6.71, 24.25], [-4.72, -4.7, 22.76], [-8.51, -4.06, 22.7], [-7.59, -6.68, 22.7], [-7.13, -2.01, 21.2], [-6.12, -4.71, 21.17], [-8.05, -5.37, 21.11], [-6.63, -3.37, 19.67], [-7.53, -6.69, 19.53], [-4.76, -6.74, 19.52], [-6.04, -4.7, 18.15], [-7.05, -1.97, 18.22], [-6.14, -6.71, 17.66], [-1.87, -0.66, 29.12], [-1.98, -2.6, 28.8], [-4.61, -2.76, 28.8], [-0.48, -0.65, 27.39], [-3.25, -0.68, 27.39], [-5.19, -1.34, 27.38], [-3.77, 0.68, 25.86], [-4.69, -2.68, 25.83], [-1.9, -2.67, 25.83], [-3.31, -0.63, 24.29], [-4.22, 2.0, 24.29], [-3.29, -2.68, 24.25], [-1.86, -0.66, 22.76], [-5.65, -0.01, 22.73], [-4.74, -2.65, 22.73], [-0.47, -0.64, 21.17], [-3.26, -0.65, 21.2], [-5.2, -1.33, 21.17], [-3.77, 0.71, 19.66], [-4.68, -2.69, 19.65], [-1.91, -2.67, 19.65], [-3.34, -0.7, 18.22], [-0.55, -0.65, 18.14], [-3.3, -2.68, 17.98]], "relaxed_positions_A": [[-6.66, -5.38, 6.72], [-5.71, -4.04, 8.95], [-6.66, -5.38, 11.29], [-5.64, -3.97, 13.58], [-6.69, -5.47, 15.72], [-7.61, -2.69, 6.72], [-2.86, -4.04, 8.95], [-3.8, -5.38, 11.29], [-6.63, -1.33, 13.72], [-7.66, -2.84, 15.85], [-4.76, -2.69, 6.72], [-3.81, -1.35, 8.95], [-4.75, -2.69, 11.29], [-3.83, -1.37, 13.7], [-4.78, -2.75, 16.28], [-5.71, -0.0, 6.72], [-0.95, -1.35, 8.95], [-1.9, -2.69, 11.29], [-4.83, 1.28, 13.55], [-5.64, 0.05, 16.27], [-2.86, -0.0, 6.72], [-1.9, 1.34, 8.95], [-2.85, 0.0, 11.29], [-1.93, 1.32, 13.49], [-2.81, 0.14, 15.82], [-3.81, 2.69, 6.72], [-4.76, -6.73, 8.95], [0.0, 0.0, 11.29], [-4.73, -6.68, 13.5], [-5.72, -7.99, 15.67], [-4.72, -4.7, 29.1], [-4.82, -6.63, 28.79], [-7.46, -6.8, 28.79], [-3.33, -4.68, 27.38], [-6.1, -4.71, 27.37], [-8.04, -5.37, 27.37], [-6.62, -3.35, 25.84], [-7.53, -6.72, 25.81], [-4.75, -6.71, 25.82], [-6.16, -4.66, 24.27], [-7.07, -2.04, 24.27], [-6.14, -6.71, 24.23], [-4.72, -4.7, 22.74], [-8.5, -4.05, 22.71], [-7.59, -6.69, 22.71], [-7.12, -2.01, 21.18], [-6.11, -4.73, 21.15], [-8.04, -5.37, 21.11], [-6.62, -3.37, 19.65], [-7.53, -6.71, 19.54], [-4.75, -6.72, 19.53], [-6.01, -4.71, 18.15], [-7.02, -1.96, 18.17], [-6.11, -6.71, 17.69], [-1.86, -0.66, 29.1], [-1.97, -2.6, 28.79], [-4.61, -2.76, 28.79], [-0.47, -0.65, 27.38], [-3.25, -0.67, 27.37], [-5.19, -1.33, 27.37], [-3.76, 0.69, 25.84], [-4.68, -2.68, 25.81], [-1.89, -2.67, 25.82], [-3.31, -0.63, 24.27], [-4.22, 2.0, 24.27], [-3.29, -2.68, 24.23], [-1.85, -0.66, 22.74], [-5.64, -0.0, 22.72], [-4.74, -2.66, 22.72], [-0.46, -0.63, 21.14], [-3.26, -0.66, 21.17], [-5.19, -1.33, 21.15], [-3.76, 0.71, 19.64], [-4.68, -2.7, 19.64], [-1.9, -2.66, 19.63], [-3.35, -0.7, 18.17], [-0.56, -0.65, 18.13], [-3.3, -2.68, 17.94]], "largest_force_eV_per_A": 0.066}, "run_times": ["structure search with the learned potential PET-MAD and D3 (78 atoms): 179 s on 16 vCPUs (AMD EPYC).", "r²SCAN+rVV10 relaxation of a slab in our DFT code, 5 runs (30 to 78 atoms): 58 to 128 s each on 16 vCPUs (AMD EPYC, Intel Xeon).", "r²SCAN+rVV10 single point of a slab in our DFT code, 5 runs (30 to 78 atoms): 24 to 299 s each on 16 vCPUs (AMD EPYC, Intel Xeon)."]}